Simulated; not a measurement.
{"formula": "C6H6ClN3", "space_group": "P2_1/c", "property": "effective masses", "method": {"name": "r²SCAN+rVV10 without spin–orbit coupling or phonons, as the bare bands' conductivity masses, averaged over each edge's carriers at 300 K", "program": "The DFT code and BoltzTraP2 26.3.1"}, "notes": ["A carrier's mass is the harmonic mean over directions.", "The distance to the next band is the least at one k-point, among the states within 0.1 eV of the edge.", "Coordinates of k are in the reciprocal axes of the conventional cell.", "The remaining notes are on the crystal's structure and ground state.", "In a crystal of molecules, the gap in r²SCAN+rVV10 was typically 35 to 45% narrower than by G₀W₀ in our tests."], "structure": {"cell": {"a": 3.891, "b": 11.71, "c": 14.81, "beta": 95.76}, "sites": [["C", "4e", 0.0659, 0.1891, 0.0175], ["C", "4e", 0.0937, 0.1415, 0.6105], ["C", "4e", 0.0849, 0.6313, 0.4169], ["C", "4e", 0.1563, 0.1941, 0.5306], ["C", "4e", 0.1531, 0.6885, 0.3364], ["C", "4e", 0.2969, 0.1315, 0.4614], ["H", "4e", 0.1157, 0.1483, 0.9545], ["H", "4e", 0.1184, 0.6581, 0.7681], ["H", "4e", 0.16, 0.0536, 0.6262], ["H", "4e", 0.1595, 0.5426, 0.424], ["H", "4e", 0.3648, 0.6858, 0.2164], ["H", "4e", 0.3946, 0.5575, 0.2794], ["N", "4e", 0.0557, 0.7001, 0.8264], ["N", "4e", 0.3066, 0.6397, 0.2708], ["N", "4e", 0.4052, 0.0805, 0.4035], ["Cl", "4e", 0.4365, 0.6106, 0.6707]], "relaxed_in": "r²SCAN+rVV10", "starting_structure": "a measured one from the Crystallography Open Database"}, "values": {"electron_mass_mₑ": 3.8, "electron_masses_by_direction_mₑ": {"at 3° from a": 1.6, "along b": 12, "at 3° from the normal to the ab plane": 17}, "electron_density_of_states_mass_mₑ": 4.4, "effective_density_of_conduction_states_at_300_K_per_cm3": 2.3e+20, "conduction_bottom_at": "Γ", "distance_to_the_next_conduction_band_eV": 0.0, "hole_mass_mₑ": 3.1, "hole_masses_by_direction_mₑ": {"at 10° from a": 1.7, "at 10° from the normal to the ab plane": 3.1, "along b": 22}, "hole_density_of_states_mass_mₑ": 4.8, "effective_density_of_valence_states_at_300_K_per_cm3": 2.7e+20, "valence_top_at": "zone-boundary point k = (0.5, 0, 0)", "distance_to_the_next_valence_band_eV": 0.0}, "ground_state": {"method": "r²SCAN+rVV10", "program": "dft", "energy_above_hull_meV_per_atom": 217, "magnetic_order": "none"}, "notes_on_the_results": {"notes": ["The remaining notes are on the crystal's structure and ground state.", "Its volume ends 6% smaller than in the measured structure from which it began. The calculation leaves out thermal and zero-point expansion."], "on_the_method": {"known_error": "We have no test on crystals of molecules or on bands as narrow as its electrons' and holes', whose masses depend strongly on the functional, and whose real carriers often hop as small polarons."}}, "run_times": {"this_property": ["r²SCAN+rVV10 single point with band energies, 5 runs (64 atoms, 20 k-points): from 12 s (bands at 32 k-points) to 84 s (bands at 320 k-points) on 16 vCPUs, summing to 4.0 min.", "BoltzTraP2, band interpolation and Boltzmann transport (64 atoms, 14 bands, 354 irreducible k-points): 6 s on 4 vCPUs (AMD EPYC).", "Together these used 64 vCPU-minutes."]}}